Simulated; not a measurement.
{"series": "Capture at the levels of Sb_Zr in monoclinic ZrO₂", "what_changes": "the charge", "about": "These values are gathered from the members' own records, and the series may have further members that aren't given here. A pair of members is compared in the methods that have both. The methods disagree on it if two put it in opposite orders, each by more than any stated margin, and it's otherwise too close to tell if one is within that margin. Signs are counted likewise. A percentage is null where the mean size is within the margin. Agreement between methods doesn't show that they're right.", "quantities": [{"quantity": "the level above the valence band, in eV", "methods_and_checks": ["DFT, in supercells of 120 to 224 sites, with the screened hybrid HSE06, r²SCAN with 1/ε∞ of exact exchange (DD-r²SCAN), the middle-range hybrid HISS and plain r²SCAN. Each has its own band edges and its own curves, along the line between the two charges' minima. A small v is a vacancy. HSE06's levels passed their lab check, missing 55 measured ones, mostly in Si, Ge and GaN, by 0.13 eV on average (10% of the gap), while HISS's and r²SCAN's failed it. HSE06's differences within a host missed by 0.14 eV, nearly their own mean size, its only three in oxides were about 0.4 eV too shallow, and no gate oxide or silicon nitride was checked."], "members": [{"member": "(+1/0)", "note": "0 is never the stable charge.", "HSE06": 3.54, "DD-r²SCAN": 4.03, "HISS": 4.3, "r²SCAN": 2.77}, {"member": "(0/-1)", "note": "0 is never the stable charge.", "HSE06": 2.79, "DD-r²SCAN": 3.23, "HISS": 3.36, "r²SCAN": 2.19}], "agreement": {"margin": 0.03, "all methods": {"on_each_member's_sign": {"agree": 2, "disagree": 0}, "on_each_pair's_order": {"disagree": 0}}, "DD-r²SCAN against HSE06": {"on_each_member's_sign": {"agree": 2, "disagree": 0}, "on_each_pair's_order": {"disagree": 0}, "mean_difference": 0.465, "mean_absolute_difference_as_percent_of_the_mean_size": 14.7, "mean_absolute_difference_in_changes_between_members_as_percent_of_their_mean_size": 6.7}, "HISS against HSE06": {"on_each_member's_sign": {"agree": 2, "disagree": 0}, "on_each_pair's_order": {"disagree": 0}, "mean_difference": 0.665, "mean_absolute_difference_as_percent_of_the_mean_size": 21.0, "mean_absolute_difference_in_changes_between_members_as_percent_of_their_mean_size": 25.3}, "r²SCAN against HSE06": {"on_each_member's_sign": {"agree": 2, "disagree": 0}, "on_each_pair's_order": {"disagree": 0}, "mean_difference": -0.685, "mean_absolute_difference_as_percent_of_the_mean_size": 21.6, "mean_absolute_difference_in_changes_between_members_as_percent_of_their_mean_size": 22.7}}}, {"quantity": "the mean of the two charges' relaxation energies, in eV", "methods_and_checks": ["DFT, in supercells of 120 to 224 sites, with the screened hybrid HSE06, r²SCAN with 1/ε∞ of exact exchange (DD-r²SCAN), the middle-range hybrid HISS and plain r²SCAN. Each has its own band edges and its own curves, along the line between the two charges' minima. A small v is a vacancy. These missed their lab check: 20 in HSE06, mostly in GaN, were too large by 0.17 eV on average (53% of their mean), as an offset and not a factor, though changes within a host were good to 28%."], "members": [{"member": "(+1/0)", "note": "0 is never the stable charge.", "HSE06": 1.44, "DD-r²SCAN": 1.53, "HISS": 1.67, "r²SCAN": 1.23}, {"member": "(0/-1)", "note": "0 is never the stable charge.", "HSE06": 1.14, "DD-r²SCAN": 1.22, "HISS": 1.3, "r²SCAN": 1.03}], "agreement": {"margin": 0.03, "all methods": {"on_each_member's_sign": {"agree": 2, "disagree": 0}, "on_each_pair's_order": {"disagree": 0}}, "DD-r²SCAN against HSE06": {"on_each_member's_sign": {"agree": 2, "disagree": 0}, "on_each_pair's_order": {"disagree": 0}, "mean_difference": 0.085, "mean_absolute_difference_as_percent_of_the_mean_size": 6.6, "mean_absolute_difference_in_changes_between_members_as_percent_of_their_mean_size": 3.3}, "HISS against HSE06": {"on_each_member's_sign": {"agree": 2, "disagree": 0}, "on_each_pair's_order": {"disagree": 0}, "mean_difference": 0.195, "mean_absolute_difference_as_percent_of_the_mean_size": 15.1, "mean_absolute_difference_in_changes_between_members_as_percent_of_their_mean_size": 23.3}, "r²SCAN against HSE06": {"on_each_member's_sign": {"agree": 2, "disagree": 0}, "on_each_pair's_order": {"disagree": 0}, "mean_difference": -0.16, "mean_absolute_difference_as_percent_of_the_mean_size": 12.4, "mean_absolute_difference_in_changes_between_members_as_percent_of_their_mean_size": 33.3}}}, {"quantity": "the classical barrier to capturing an electron, in eV, where the level is in the gap and the curves give one under 2.5", "methods_and_checks": ["DFT, in supercells of 120 to 224 sites, with the screened hybrid HSE06, r²SCAN with 1/ε∞ of exact exchange (DD-r²SCAN), the middle-range hybrid HISS and plain r²SCAN. Each has its own band edges and its own curves, along the line between the two charges' minima. A small v is a vacancy. These missed their lab check: half of 16 in HSE06 were 0.12 to 2.3 eV where the measured activation energy is under 0.09, so a high one doesn't show that the real capture is slow."], "members": [{"member": "(+1/0)", "note": "0 is never the stable charge. HSE06's, DD-r²SCAN's, HISS's and r²SCAN's rest on an extended curve.", "HSE06": 0.03, "DD-r²SCAN": 0.08, "HISS": 0.0, "r²SCAN": 0.01}, {"member": "(0/-1)", "note": "0 is never the stable charge."}]}, {"quantity": "the classical barrier to capturing a hole, in eV, where the level is in the gap and the curves give one under 2.5", "methods_and_checks": ["DFT, in supercells of 120 to 224 sites, with the screened hybrid HSE06, r²SCAN with 1/ε∞ of exact exchange (DD-r²SCAN), the middle-range hybrid HISS and plain r²SCAN. Each has its own band edges and its own curves, along the line between the two charges' minima. A small v is a vacancy. These missed their lab check: half of 16 in HSE06 were 0.12 to 2.3 eV where the measured activation energy is under 0.09, so a high one doesn't show that the real capture is slow."], "members": [{"member": "(+1/0)", "note": "0 is never the stable charge."}, {"member": "(0/-1)", "note": "0 is never the stable charge."}]}]}